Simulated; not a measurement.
{"formula": "Zr6PtBi2", "space_group": "P-62m", "property": "relaxed structure and formation energy", "method": {"name": "r²SCAN", "program": "our DFT code", "known_error": "On compounds other than oxides and halides in our tests, it missed measured formation enthalpies by 0.06 eV per atom and volumes by 1.6% on average. Its competing phases and elements may have used any of our builds. Put on one zero, their energies agreed within 0.13 meV per atom in nine of ten, but about one magnetic run in fifty ended in another state."}, "notes": ["A learned potential took the relaxation's first steps, and DFT finished it. No distortion of lower symmetry was looked for, except any that an order of spins or orbitals brings, so the crystal may be unstable against one.", "The values with spin–orbit coupling rest on a further run, with no atom moved. All the others leave it out. In our tests on six compounds, our DFT code and VASP differed by 0.01 eV per atom on average in the coupling's effect on the formation energy.", "The hull is built from a list of measured and predicted phases of these elements, in the same method. Most of those were relaxed by a learned potential and then loosely by DFT, which in a few left the potential's cell as it was.", "In our tests the cohesive energies of 22 transition metals missed by 0.4 eV per atom on average, and a compound carries its elements' errors in proportion.", "Without spin–orbit coupling, which lowers free atoms of Tl, Pb, Bi and Po, the cohesive energy is too high.", "The states at the Fermi level are averaged over about 0.1 eV.", "A label such as Zr1 counts that element's sites, in the structure's order.", "The formation energy is relative to ω-Zr (lower in r²SCAN than its usual form), fcc Pt and rhombohedral Bi.", "Our list of phases has no other structure of this formula, so none was compared."], "values": {"formation_energy_eV_per_atom": -0.607, "energy_above_hull_meV_per_atom": 0, "cohesive_energy_eV_per_atom": 5.54, "band_gap_eV": 0.0, "states_at_fermi_level_per_eV_per_atom": 0.63, "unenhanced_sommerfeld_coefficient_mJ_per_K2_per_mol_of_atoms": 1.49, "density_g_per_cm3": 9.4, "volume_Å3_per_atom": 22.78, "magnetic_order": "none", "formation_energy_with_spin_orbit_eV_per_atom": -0.588, "band_gap_with_spin_orbit_eV": 0.0, "states_at_fermi_level_with_spin_orbit_per_eV_per_atom": 0.64, "dimensions_of_bonding": 3, "is_polar": false, "nearest_neighbours_Å": {"Zr–Pt": 2.71, "Zr–Bi": 3.06}, "neighbours": {"Zr1": "4 Bi at 3.07 Å, 1 Pt at 3.18 Å and 8 Zr (4 at 3.35, 2 at 3.38 and 2 at 3.75 Å)", "Zr2": "2 Pt at 2.71 Å (87° apart), 2 Bi at 3.06 Å and 10 Zr at 3.35 to 3.75 Å", "Pt": "9 Zr (6 at 2.71 and 3 at 3.18 Å)", "Bi": "9 Zr (3 at 3.06 and 6 at 3.07 Å)"}, "shortest_distances_of_other_pairs_Å": {"Pt–Pt": 3.75, "Bi–Bi": 3.75}, "lowest_mixture_of_other_formulas": [{"formula": "Zr2Bi", "space_group": "I4/mmm", "share_of_atoms": 0.667, "formation_energy_eV_per_atom": -0.416, "structure_is_by_analogy": true}, {"formula": "Zr2Pt", "space_group": "I4/mcm", "share_of_atoms": 0.333, "formation_energy_eV_per_atom": -0.825, "structure_is_by_analogy": true}], "energy_above_that_mixture_meV_per_atom": -55}, "structure": {"cell": {"a": 7.95, "c": 3.746}, "sites": [["Zr", "3f", 0.4003, 0, 0], ["Zr", "3g", 0.7538, 0, 0.5], ["Pt", "1a", 0, 0, 0], ["Bi", "2d", "1/3", "2/3", 0.5]], "relaxed_in": "r²SCAN", "before_relaxation": {"source": "a calculated one, made by putting other elements into a structure from the Materials Project or the Crystallography Open Database and relaxing it with the learned potential PET-OMat", "space_group": "P-62m", "cell": {"a": 7.937, "c": 3.79}, "sites": [["Zr", "3f", 0.3994, 0, 0], ["Zr", "3g", 0.7548, 0, 0.5], ["Pt", "1a", 0, 0, 0], ["Bi", "2d", "1/3", "2/3", 0.5]]}}, "notes_on_the_results": {"notes": ["The relaxed crystal is itself among the listed phases, one built by analogy with a form of Zr₆NiBi₂.", "No lower state came from starting with parallel spins."]}, "run_times": {"relaxation_and_ground_state": ["The learned potential PET-MAD, first guess at the structure, which DFT may not use (9 atoms): 13 s on 4 vCPUs (AMD EPYC).", "Our DFT code, r²SCAN single point, 5 runs (9 atoms): from 20 s (54 k-points, spin-polarised) to 26 s (637 k-points) on 4 vCPUs, summing to 1.8 min.", "Our DFT code, r²SCAN relaxation (9 atoms, 250 k-points, 5 steps): 24 s on 4 vCPUs (Intel Xeon 6975P-C).", "Our DFT code, r²SCAN single point with band energies (9 atoms, 275 k-points, bands at 132 k-points): 11 s on 16 vCPUs (AMD EPYC).", "Our DFT code, r²SCAN single point with density of states (9 atoms, 128 k-points, 1,024-point k-mesh for the density of states): 24 s on 4 vCPUs (Intel Xeon Platinum 8488C).", "Our DFT code, r²SCAN+SOC single point with density of states (9 atoms, 128 k-points, 1,024-point k-mesh for the density of states): 2.7 min on 4 vCPUs (Intel Xeon Platinum 8488C).", "Together these used 25 vCPU-minutes."]}}